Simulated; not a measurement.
{"formula": "LaPS", "space_group": "Pnma", "property": "point defect", "of": {"defect": "Br on S's site", "site": ["S", "4c", 0.0144, 0.25, 0.311]}, "method": {"name": "HSE06 supercell at one k-point, with the atoms held where r²SCAN left them after a search in PBEsol, and corrected for its size", "program": "VASP 6.6.1, with our DFT code for the band gap and the permittivities, and pydefect 0.10.1 for the correction", "known_error": "Twenty donors' levels were 0.13 eV from measured ones on average, but the eight deeper than 0.1 eV were 0.3 off and the worst 1.2."}, "notes": ["Charges from +1 to −1 were calculated, in a supercell of 96 atoms whose images lie 11.5 Å apart. There, at one mean-value k-point, away from Γ, VASP relaxed eleven defect structures with PBEsol, and then, with r²SCAN, the best at each charge that the defect held. A relaxation stops, often at its first step in the second functional, once it is predicted to gain under 4 meV more in the first or 8 meV in the second, and that gain is counted. One that runs out of steps may have up to 50 meV left. The size correction (after Kumagai and Oba) uses a static permittivity of 16.2 to 17.2 by axis. Of two sites it is on the one that is lowest at a charge of +1, by 0.21 eV in PBEsol. Its other charges were started only there, and on another site its levels may differ.", "Only the nearest neighbours are listed, so longer bonds may be left out.", "A shallow level's depth isn't the hybrid's own, since the model takes its mass and permittivity from the study in r²SCAN."], "caution": "Some of these results are doubtful; see the notes after them.", "values": {"host_band_gap_eV": 0.74, "stable_charges": [1, 0], "transition_levels": [{"charges": "+1/0", "above_valence_band_eV": 0.72, "below_conduction_band_eV": 0.02, "kind": "shallow donor"}]}, "structure": {"cell": {"a": 5.737, "b": 5.636, "c": 17.342}, "sites": [["La", "4c", 0.0163, 0.25, 0.1374], ["La", "4c", 0.483, 0.25, 0.8504], ["P", "8d", 0.1879, 0.0497, 0.503], ["S", "4c", 0.0144, 0.25, 0.311], ["S", "4c", 0.4876, 0.25, 0.6801]], "relaxed_in": "r²SCAN", "starting_structure": "a calculated one from the Materials Project"}, "ground_state": {"method": "r²SCAN", "program": "our DFT code", "energy_above_hull_meV_per_atom": 0, "magnetic_order": "none"}, "notes_on_the_results": {"notes": ["VASP then ran HSE06 on two of the defect's structures and on the perfect cell, with the atoms held. Those are the states that were stable in r²SCAN or might become so, and the hybrid hasn't tested any other charge. The valence-band top is the perfect cell's highest level, moved by r²SCAN's step from its k-point to the true top, and the gap of 0.7 eV is HSE06's by our DFT code.", "As the Fermi level rises through the gap, the defect's charge goes from +1 to 0. (+1/0) is shallow: no deeper state of its electron was found, and a hydrogen-like model with a calculated band mass of 0.36 free-electron masses binds it by roughly 0.017 eV. No negative state was found to be stable in the gap.", "Counting from the valence-band top, the study from r²SCAN's energies, in the same gap, has (+1/0) shallow, about 0.017 eV from the conduction-band bottom by a hydrogen-like model.", "At a charge of +1, it has 5 La at 3.02 to 3.18 Å and 4 S at 3.50 to 3.55 Å, where S had 5 La at 2.90 to 3.02 Å and 4 S at 3.56 to 3.62 Å.", "In HSE06 some of the charge is in a band at a charge of 0, so that state is left out.", "Much of the conduction-band bottom lies on La, whose 4f levels r²SCAN misplaces, so the defect's levels are less sure than usual. At a charge of −1 the extra electrons spread widely from each of the search's usual starting structures that settled in PBEsol, whose conduction band lies too low. So four distorted starting structures were relaxed again at a k-point where that band lies 0.52 eV higher. None gave a settled structure with those electrons localised in the gap. A DX centre isn't ruled out.", "These further numbers aren't settled. A state at a charge of 0 isn't counted, since some of the charge is in a band. If it is counted, then by HSE06's own states, at +1 and 0, (+1/0) lies 0.27 eV inside the conduction band. The energy of so spread an electron depends on the cell. At its one k-point, the perfect crystal's lowest empty level lies 0.43 eV above the conduction-band bottom, and the electron gains up to 0.06 eV by exchange with itself.", "The remaining notes are on the crystal's structure and ground state.", "Learned potentials relaxed some other structures of this formula and put them higher, and DFT didn't calculate them, so one may still be lower.", "In r²SCAN, a gap as narrow as this crystal's is often half the real one, or less."]}, "run_times": {"this_property": ["Our DFT code, r²SCAN single point (24 atoms, 18 k-points): 19 s on 4 vCPUs (AMD EPYC).", "Our DFT code, HSE06 single point with band energies (24 atoms, 18 k-points, bands at 5 k-points): 3.4 min on 32 vCPUs (AMD EPYC).", "Our DFT code, r²SCAN single point with band energies (24 atoms, 36 k-points, bands at 4 k-points): 34 s on 4 vCPUs (AMD EPYC).", "Our DFT code, r²SCAN DFPT Γ-point phonons, permittivity and Born charges with their ground state (24 atoms, 50 k-points, further k-points of its own for the field's response): 3.5 min on 16 vCPUs (AMD EPYC).", "pydefect, finite-size charge corrections, 22 runs: 2 to 5 s each on 4 vCPUs, summing to 69 s.", "Its runs, timed or not, include those on the perfect crystal, and the semilocal search for the defect's structures."]}}